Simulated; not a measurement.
{"formula": "Ti5Ga2As", "space_group": "Amm2", "property": "optical response and colour of a metal", "method": {"name": "r²SCAN", "program": "dft", "known_error": "In our tests on 21 metals, its reflectance near 633 nm missed the measured one by 4 percentage points in the median, but by 19 to 28 in copper, TiN and AuAl₂, and in an earlier test by 38 in VN."}, "notes": ["The spectrum is that of independent particles, without local fields or spin–orbit coupling. The free electrons' damping isn't calculated, but taken as 0.1 eV. The transitions between bands are smeared by 0.1 eV, and their lifetimes, which would smooth peaks and dips, are left out.", "A reflectance is a flat surface's at normal incidence, and the colour is that of its mirror reflection in daylight. They and ε are means over polarisations. The film is free-standing and has that mean ε, and the sunlight is AM1.5G. The sphere is far smaller than the wavelength, and a value for a range is a mean over photon energy.", "The lowest plasmon is taken as the first energy at which ε₁ rises through zero with an ε₂ under 2, or under 5 if that zero is sharp. The strongest peak of energy loss can lie far higher. Over 8 eV ε₁ often grazes zero, so the plasmon can be many eV wide, and another zero could have counted. Its energy hasn't been tested against measurement."], "values": {"unscreened_plasma_energy_of_free_electrons_eV": 2.0, "least_unscreened_plasma_energy_over_polarisations_eV": 1.35, "polarisation_of_plasmon_and_onset": "along a", "lowest_plasmon_eV": 17.92, "interband_onset_eV": null, "reflectance_percent": {"450 nm": 46, "550 nm": 51, "633 nm": 56, "650 nm": 56}, "permittivity_at_633_nm": {"ε1": -0.79, "ε2": 21}, "interband_ε2": {"0.5 eV": 50, "0.75 eV": 38, "1 eV": 32, "1.25 eV": 31, "1.5 eV": 32, "2 eV": 21, "3 eV": 12, "5 eV": 9.0}, "plasmonic_quality_−ε1/ε2_at_633_nm": 0.04, "colour_CIELAB": {"L*": 77, "a*": 1, "b*": 6, "C*": 6}, "sunlight_absorbed_by_an_opaque_piece_percent": 45, "daylight_through_a_10_nm_film_percent": 25, "width_of_hyperbolic_range_eV": 0.0, "absorption_of_a_small_sphere_in_water_um2_per_um3": {"400 to 700 nm": 16, "700 to 1350 nm": 4.2}, "mean_interband_ε2_from_800_to_2500_nm": 35}, "structure": {"cell": {"a": 5.213, "b": 13.081, "c": 7.558}, "sites": [["Ti", "2a", 0, 0, 0], ["Ti", "2b", 0.5, 0, 0.485], ["Ti", "4d", 0, 0.1239, 0.3672], ["Ti", "4e", 0.5, 0.1227, 0.1184], ["Ti", "8f", 0.2493, 0.1681, 0.7402], ["Ga", "2a", 0, 0, 0.6366], ["Ga", "2b", 0.5, 0, 0.8484], ["Ga", "4d", 0, 0.1934, 0.0467], ["As", "4e", 0.5, 0.194, 0.4359]], "relaxed_in": "r²SCAN", "starting_structure": "a guess, made by putting other elements into another crystal's structure, and relaxing or resizing it with learned potentials"}, "ground_state": {"method": "r²SCAN", "program": "dft", "energy_above_hull_meV_per_atom": 0, "magnetic_order": "none"}, "notes_on_the_results": {"notes": ["The free electrons' plasma energy is 2.00 eV (2.7 along a, 1.7 along b and 1.3 along c). The plasmon is given for light polarised along a, where the crystal conducts best. That polarisation's ε₁ first rises through zero at 0.44 eV, but with an ε₂ of 70 that is too damped to count as a plasmon. The lowest zero that is sharp, or has little loss, is the plasmon at 17.92 eV.", "For light polarised along a, the ε₂ of the transitions between bands is already over 1 at 0.3 eV, the lowest energy that is looked at, so no onset is given. A clear window, in which it stays under 1 just above the plasmon, is looked for only where the plasmon lies under 5 eV.", "At 633 nm, by axis, ε is −3.8 + 22i along a, 2.1 + 22i along b and −0.63 + 20i along c. Depending on the polarisation, it reflects 59% along a, 54% along b and 54% along c, a contrast of 5 points.", "The absorption of a small sphere of it in water has no strong, clear peak between 0.5 and 5 eV, but rises to 46 μm² per μm³ by 5 eV. The sphere's plasmon needs ε₁ near −3.5 and a small ε₂.", "From 3.38 eV to 4.66 eV, ε₁ is negative for one polarisation and positive for another, and that is the widest of several such stretches. But to count as hyperbolic it has to be larger in size than ε₂ in both, and no such range is 0.05 eV wide. Within that stretch it comes nearest at 4.00 eV, where ε is −1.5 + 10i along a, 1.6 + 11i along b and 1.5 + 12i along c."]}, "run_times": {"this_property": ["r²SCAN single point with independent-particle optics (16 atoms, 252 k-points, 63-point k-mesh for the optics, 230 bands, k·p interpolation between the k-points): 71 s on 16 vCPUs (AMD EPYC)."]}}